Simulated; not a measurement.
{"formula": "Ta2O5", "space_group": "C2/c", "property": "Seebeck coefficient against doping and temperature", "of": {"carriers": "holes"}, "method": {"name": "Boltzmann equation at a constant relaxation time, on r²SCAN's bands with spin–orbit coupling", "program": "The DFT code and BoltzTraP2 26.3.1", "known_error": "In our only tests with gaps over 1 eV in r²SCAN, on three oxides and TiCoSb, whose gaps reach 2.2 eV, it fell short of all 14 measured coefficients, typically by a third."}, "notes": ["BoltzTraP2 interpolated the bands from 284 k-points that symmetry leaves distinct, and misses further points near the edges by about 1 meV.", "Each mass is that of one parabolic band with as many holes and the same conductivity or Seebeck coefficient.", "The values without an axis are for grains of all orientations side by side. In so low a symmetry the axes are the conductivity's principal ones, which are found anew at each doping and temperature.", "While one sign of carrier conducts, the coefficient depends on how the relaxation time changes with energy, and not on its length. The second set of values has scattering in proportion to the density of states, which in doped crystals missed measurements by more, nearly always falling short, and sometimes had the wrong sign.", "Doping only moves the Fermi level in the static crystal's bands, which is crude at 10²¹ per cm³. Phonon drag and polarons are left out, and whether the crystal can be so doped or so heated isn't calculated.", "The remaining notes are on the crystal's structure and ground state.", "In a wide-gap oxide of Ti, V, Nb, Ta, Mo or W, the gap in r²SCAN is typically 0 to 15% below the measured edge of absorption, by our tests."], "caution": "Some of these results are doubtful; see the notes after them.", "structure": {"cell": {"a": 12.82, "b": 4.867, "c": 5.534, "beta": 103.83}, "sites": [["Ta", "8f", 0.1402, 0.2463, 0.2654], ["O", "4e", 0, 0.1031, 0.25], ["O", "8f", 0.1102, 0.4453, 0.9751], ["O", "8f", 0.2049, 0.0706, 0.6275]], "relaxed_in": "r²SCAN", "starting_structure": "a calculated one from the Open Quantum Materials Database"}, "values": {"net_doping_per_cm3": [1e+18, 1e+19, 1e+20, 1e+21], "seebeck_coefficient_microvolt_per_K": {"300 K": [689, 491, 296, 121], "600 K": [769, 571, 373, 181], "900 K": [817, 619, 421, 227]}, "seebeck_coefficient_with_scattering_by_density_of_states_microvolt_per_K": {"300 K": [634, 436, 244, 102], "600 K": [730, 532, 335, 149], "900 K": [772, 573, 375, 180]}, "seebeck_coefficient_by_axis_microvolt_per_K": {"best conducting": {"300 K": [692, 494, 299, 120], "600 K": [764, 565, 368, 172], "900 K": [804, 605, 407, 211]}, "second": {"300 K": [708, 510, 315, 136], "600 K": [781, 583, 385, 188], "900 K": [823, 624, 426, 230]}, "third": {"300 K": [618, 420, 221, 43], "600 K": [758, 560, 367, 229], "900 K": [894, 696, 500, 325]}}, "conductivity_over_relaxation_time_1e18_per_ohm_m_s": {"300 K": [0.007, 0.07, 0.69, 6.4], "600 K": [0.0062, 0.062, 0.61, 5.9], "900 K": [0.0054, 0.054, 0.53, 5.1]}, "conductivity_over_relaxation_time_by_axis_1e18_per_ohm_m_s": {"best conducting": {"300 K": [0.013, 0.13, 1.3, 12], "600 K": [0.011, 0.11, 1.1, 11], "900 K": [0.0094, 0.094, 0.93, 8.8]}, "second": {"300 K": [0.0059, 0.059, 0.59, 6.2], "600 K": [0.006, 0.06, 0.6, 6.0], "900 K": [0.0054, 0.054, 0.54, 5.2]}, "third": {"300 K": [0.0022, 0.022, 0.21, 0.9], "600 K": [0.0013, 0.012, 0.12, 0.97], "900 K": [0.0013, 0.013, 0.13, 1.3]}}, "fermi_level_below_the_valence_band_top_eV": {"300 K": [-0.14, -0.08, -0.02, 0.07], "600 K": [-0.34, -0.22, -0.1, 0.04], "900 K": [-0.56, -0.39, -0.21, -0.01]}, "conductivity_mass_in_electron_masses": {"300 K": [4.0, 4.0, 4.1, 4.4], "600 K": [4.6, 4.6, 4.6, 4.8], "900 K": [5.2, 5.2, 5.3, 5.5]}, "seebeck_mass_in_electron_masses": {"300 K": [4.5, 4.6, 4.6, 4.6], "600 K": [4.2, 4.2, 4.2, 4.1], "900 K": [4.1, 4.1, 4.1, 4.0]}, "highest_power_factor_over_relaxation_time_1e10_W_per_m_K2_s": {"300 K": 9.7, "600 K": 19, "900 K": 26}, "doping_at_that_power_factor_per_cm3": {"300 K": 7e+20, "600 K": 1e+21, "900 K": 1e+21}, "seebeck_coefficient_at_that_power_factor_microvolt_per_K": {"300 K": 148, "600 K": 181, "900 K": 227}, "gap_of_these_bands_eV": 3.63}, "ground_state": {"method": "r²SCAN", "program": "dft", "energy_above_hull_meV_per_atom": 0, "magnetic_order": "none"}, "notes_on_the_results": {"notes": ["The bands have a gap of 3.63 eV, against a gap of 3.67 eV without spin–orbit coupling.", "Within 0.3 eV of their top, the valence bands have maxima at Γ (one valley) and at the zone-boundary point k = (1, 0, 0) (one valley, 0.26 eV lower). Here k is in the reciprocal axes of the conventional cell. Valleys with a barrier of under 15 meV between them count as one.", "The highest power factor is sought among the dopings of 10¹⁷ to 10²¹ per cm³ that give the coefficient the carriers' own sign, and leave the Fermi level within 0.5 eV of the gap. At 600 and 900 K it is still rising at one of those limits."]}, "run_times": {"this_property": ["r²SCAN+SOC single point with band energies, 3 runs (14 atoms, 60 k-points): from 11 s (bands at 5 k-points) to 1.8 min (bands at 247 k-points) on 16 vCPUs, summing to 2.9 min.", "BoltzTraP2, band interpolation and Boltzmann transport (14 atoms, 13 bands, 284 irreducible k-points): 8 s on 4 vCPUs (Intel Xeon).", "BoltzTraP2, band interpolation and search for valleys (14 atoms, 13 bands, 284 irreducible k-points): 6 s on 4 vCPUs (Intel Xeon).", "Together these used 47 vCPU-minutes."]}}